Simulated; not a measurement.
{"formula": "Y4UP5", "space_group": "Immm", "property": "relaxed structure and formation energy", "method": {"name": "r²SCAN", "program": "dft", "known_error": "On compounds of Pa to Cm in our tests, with or without rVV10, it missed over 50 measured formation enthalpies by 0.07 to 0.08 eV per atom and 147 volumes by 2.2% on average. Its competing phases and elements may have used any of our builds. Put on one zero, their energies agreed within 0.13 meV per atom in nine of ten, but about one magnetic run in fifty ended in another state."}, "notes": ["A learned potential took the relaxation's first steps, and DFT finished it. No distortion of lower symmetry was looked for, except any that an order of spins or orbitals brings, so the crystal may be unstable against one.", "The values with spin–orbit coupling rest on a further run, with no atom moved and the spins started along c. All the others leave it out. With Pa to Cm we haven't tested the coupling's effect on the formation energy against measurement, and it can differ much between functionals and between programs.", "The hull is built from a list of measured and predicted phases of these elements, in the same method. Most of those were relaxed by a learned potential and then loosely by DFT, which in a few left the potential's cell as it was.", "In our tests the cohesive energies of 22 transition metals missed by 0.4 eV per atom on average, and a compound carries its elements' errors in proportion.", "In our tests the cohesive energies of Th to Cm missed by up to 1 eV per atom.", "The states at the Fermi level are averaged over about 0.1 eV.", "A label such as Y1 counts that element's sites, in the structure's order.", "Our list of phases has no other structure of this formula, so none was compared.", "A partly filled 5f shell has several states in r²SCAN, and a calculation can end in one that is up to 0.1 eV per atom above the lowest, with another gap and another ranking of the magnetic orders. In our tests, r²SCAN's volumes for metals with moments on uranium ran from 4% too small to 7% too large.", "The moments on uranium are the spins alone, without the orbital moment, which opposes the spin and is usually as large or larger. The real moments on uranium, and their order, may be quite different, and in many such metals they vanish.", "Uranium has no stable isotope, so this crystal is radioactive.", "r²SCAN can give a metal moments that are too large, or that the real one lacks, and can choose the wrong order."], "caution": "Some of these results are doubtful; see the notes after them.", "values": {"formation_energy_eV_per_atom": -1.771, "energy_above_hull_meV_per_atom": 2, "cohesive_energy_eV_per_atom": 5.66, "band_gap_eV": 0.0, "states_at_fermi_level_per_eV_per_atom": 0.18, "unenhanced_sommerfeld_coefficient_mJ_per_K2_per_mol_of_atoms": 0.42, "density_g_per_cm3": 5.43, "volume_Å3_per_atom": 22.88, "magnetic_order": "antiferromagnetic", "kind_of_order_is_decided_in_this_method": true, "net_moment_μB_per_formula_unit": 0.0, "formation_energy_with_spin_orbit_eV_per_atom": -1.774, "band_gap_with_spin_orbit_eV": 0.0, "states_at_fermi_level_with_spin_orbit_per_eV_per_atom": 0.21, "dimensions_of_bonding": 3, "is_polar": false, "nearest_neighbours_Å": {"U–P": 2.82, "Y–P": 2.82}, "neighbours": {"Y1": "6 P (2 at 2.82, 2 at 2.84 and 2 at 2.88 Å) [YP₆ octahedron]", "Y2": "6 P (2 at 2.83, 2 at 2.84 and 2 at 2.85 Å) [YP₆ octahedron]", "U": "6 P (4 at 2.82 and 2 at 2.84 Å) [UP₆ octahedron]", "P1": "2 U at 2.84 Å and 4 Y at 2.85 Å", "P2": "2 U at 2.82 Å and 4 Y (2 at 2.84 and 2 at 2.88 Å)", "P3": "6 Y (2 at 2.82, 2 at 2.83 and 2 at 2.84 Å)"}, "shortest_distances_of_other_pairs_Å": {"Y–Y": 3.98}, "lowest_mixture_of_other_formulas": [{"formula": "YP", "space_group": "Fm-3m", "share_of_atoms": 0.6, "formation_energy_eV_per_atom": -1.872, "structure_is_from": "the Materials Project"}, {"formula": "YUP2", "space_group": "R-3m", "share_of_atoms": 0.4, "formation_energy_eV_per_atom": -1.624, "structure_is_by_analogy": true}], "energy_above_that_mixture_meV_per_atom": 2}, "structure": {"cell": {"a": 4.005, "b": 5.678, "c": 20.128}, "sites": [["Y", "4i", 0, 0, 0.2014], ["Y", "4i", 0, 0, 0.399], ["U", "2a", 0, 0, 0], ["P", "2d", 0.5, 0, 0.5], ["P", "4j", 0.5, 0, 0.0989], ["P", "4j", 0.5, 0, 0.2999]], "relaxed_in": "r²SCAN", "before_relaxation": {"source": "a calculated one from the Alexandria database", "space_group": "Immm", "cell": {"a": 3.989, "b": 5.646, "c": 20.042}, "sites": [["Y", "4i", 0, 0, 0.2012], ["Y", "4i", 0, 0, 0.3987], ["U", "2a", 0, 0, 0], ["P", "2d", 0.5, 0, 0.5], ["P", "4j", 0.5, 0, 0.097], ["P", "4j", 0.5, 0, 0.2995]]}}, "notes_on_the_results": {"notes": ["Through its 6 P, Y1 shares edges with 11 Y and 1 U, and corners with 4 Y (Y–P–Y 179 to 180°) and 2 U. Through its 6 P, Y2 shares edges with 8 Y and 4 U, and corners with 6 Y (Y–P–Y 178 to 180°). Through its 6 P, U shares edges with 10 Y and 2 U, and corners with 4 Y and 2 U (U–P–U 180°).", "The formation energy is relative to hcp Y (ferromagnetic in r²SCAN, unlike the real metal; the moments lower that metal by about 40 meV per Y atom), α-U and black P (measured enthalpies usually start from red P or else from white P, which lies higher).", "The relaxed crystal is itself among the listed phases, one from Alexandria.", "Its electrons could fill whole bands, but these overlap the next by at least 0.71 eV. DFT can miss strong correlation in the 5f bands of uranium, so the real states at the Fermi level may be quite different."]}, "run_times": {"relaxation_and_ground_state": ["The learned potential PET-OMat, first guess at the structure, which DFT may not use (10 atoms): 9 s on 4 vCPUs (AMD EPYC).", "r²SCAN single point, 4 runs (10 atoms, spin-polarised): from 10 s (40 k-points) to 22 s (200 k-points, light settings) on 4 vCPUs (AMD EPYC), summing to 67 s.", "r²SCAN single point, 6 runs (spin-polarised): from 6 s (10 atoms, 240 k-points, light settings) to 30 s (20 atoms, 196 k-points) on 16 vCPUs, summing to 1.9 min.", "r²SCAN relaxation (10 atoms, 240 k-points, spin-polarised, 6 steps): 68 s on 16 vCPUs (Intel Xeon).", "r²SCAN single point (10 atoms, 200 k-points, light settings): 6 s on 4 vCPUs (AMD EPYC).", "r²SCAN single point (20 atoms, 100 k-points, spin-polarised, light settings): 20 s on 16 vCPUs (AMD EPYC).", "r²SCAN single point with band energies, 3 runs (20 atoms, 196 k-points, spin-polarised): from 33 s (bands at 14 k-points) to 1.7 min (bands at 16 k-points) on 16 vCPUs, summing to 3.3 min.", "r²SCAN single point with density of states (20 atoms, 50 k-points, 400-point k-mesh for the density of states, spin-polarised): 34 s on 16 vCPUs (AMD EPYC).", "r²SCAN+SOC single point with density of states (20 atoms, 50 k-points, 400-point k-mesh for the density of states): 12 min on 16 vCPUs (Intel Xeon).", "Together these used 5.4 vCPU-hours."]}}